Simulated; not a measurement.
{"formula": "Cd2SnGeP4", "space_group": "I-4", "property": "pair of antisites", "of": {"defect": "Ge and Sn on each other's sites", "charge": 0}, "method": {"name": "r²SCAN supercell, relaxed in a fixed cell", "program": "dft", "known_error": "It wasn't checked against measurement; in our tests larger cells changed it by up to 0.52 eV, and may change it by more where the two atoms aren't neighbours or leave their sites."}, "notes": ["Two nearby atoms of unlike elements, from among Cd, Ge and Sn, were exchanged in a supercell of 64 atoms that repeats every 11.7 Å, and all atoms were relaxed in the fixed cell.", "Only the neutral defect was calculated, though in a crystal with a gap a charged one may cost less.", "An element's sites are numbered in the order in which the structure lists them.", "The values leave out spin–orbit coupling."], "structure": {"cell": {"a": 5.845, "c": 11.227}, "sites": [["Cd", "2a", 0, 0, 0], ["Cd", "2c", 0, 0.5, 0.25], ["Sn", "2b", 0, 0, 0.5], ["Ge", "2d", 0, 0.5, 0.75], ["P", "8g", 0.2293, 0.2649, 0.6309]], "relaxed_in": "r²SCAN", "starting_structure": "a calculated one from the Open Quantum Materials Database"}, "values": {"energy_to_exchange_two_nearby_atoms_eV": 0.09}, "ground_state": {"method": "r²SCAN", "program": "dft", "energy_above_hull_meV_per_atom": 4, "magnetic_order": "none"}, "notes_on_the_results": {"notes": ["The cheapest pair is Ge–Sn (4.05 Å), whose exchange takes 0.09 eV.", "The mean distance to the atoms that were nearest to each site goes from 2.34 to 2.51 Å with Sn on Ge's site (4 P) and from 2.52 to 2.36 Å with Ge on Sn's site (4 P).", "The crystal's gap in r²SCAN is 1.01 eV, and the swap leaves no level deep in it, and no free electrons or holes.", "A learned potential (PET-OMat) gave DFT its first guesses, and found no other low minimum by pushing the atoms around this pair, leaving aside any in which it goes back. Also relaxed: Cd1–Sn (4.13 Å), 0.88 eV higher; Cd2–Sn (4.05 Å), 1.03 eV higher. Further pairs were relaxed only with that potential, which puts Cd1–Ge (4.05 Å) and Cd2–Ge (4.13 Å) higher, though it can misrank them.", "The remaining notes are on the crystal's structure and ground state.", "At its size, the gap in r²SCAN is typically 20 to 40% too narrow, by our tests, and can be under half the real one."]}, "run_times": {"this_property": ["The learned potential PET-OMat, relaxations of a supercell with an antisite pair (64 atoms, 5 defect positions): 17 s on 16 vCPUs (Intel Xeon).", "r²SCAN relaxation in a fixed cell, 4 runs (64 atoms, 9 k-points, 4 steps): 26 to 44 s each on 16 vCPUs (AMD EPYC), summing to 2.4 min.", "r²SCAN single point, 7 runs (64 atoms): from 36 s to 61 s (both of those: 9 k-points, spin-polarised) on 16 vCPUs (AMD EPYC), summing to 6.0 min.", "r²SCAN single point, 2 runs (8 atoms): 9 s (72 k-points) and 10 s (128 k-points) on 4 vCPUs.", "Together these used 2.3 vCPU-hours.", "Its runs, timed or not, include those on the perfect crystal."]}}